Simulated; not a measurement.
{"formula": "NbV2O6", "space_group": "P1", "property": "infrared spectrum", "method": {"name": "r²SCAN+U (U = 1 eV on V), from the harmonic vibrations at Γ and the Born charges, with those charges from Berry phases, and with the electronic permittivity in HSE06", "program": "dft", "known_error": "In our tests of r²SCAN on 200 measured infrared and Raman lines of 41 crystals, half of the frequencies were within 1.6% and nine in ten within 7%, soft ones worst, but no intensity was compared with a measurement; none of those tests was on a magnet."}, "notes": ["In our tests HSE06's electronic permittivity was 5% below the measured one in MnO, and 7 to 25% below PBEsol+U's in four oxides.", "By symmetry, the optical modes are 24A, seen in both Raman and infrared spectra.", "Only a few kinds of bond are examined in naming a mode's motion, so it may also stretch others.", "The lines are at their harmonic, transverse frequencies. Stability away from Γ wasn't calculated. Intensities are areas, averaged over directions and for a mole of the formula as it's written. A relative one has the largest as 100. Only the main shares of the kinetic energy are given.", "The remaining notes are on the crystal's structure and ground state.", "In our tests on oxides, the gap in r²SCAN with a U missed measured ones by 0.5 eV on average, and was about as often too wide as too narrow.", "r²SCAN+U can choose the wrong magnetic order, or give one to a crystal that really has none."], "structure": {"cell": {"a": 3.711, "b": 5.093, "c": 6.162, "alpha": 67.98, "beta": 78.98, "gamma": 73.45}, "sites": [["Nb", "1a", 0, 0, 0], ["V", "1a", 0.3406, 0.2133, 0.3736], ["V", "1a", 0.9688, 0.6927, 0.5639], ["O", "1a", 0.1274, 0.277, 0.6838], ["O", "1a", 0.1777, 0.6304, 0.2644], ["O", "1a", 0.4741, 0.1386, 0.0553], ["O", "1a", 0.4928, 0.7565, 0.5475], ["O", "1a", 0.892, 0.1128, 0.3434], ["O", "1a", 0.9295, 0.7655, 0.857]], "relaxed_in": "r²SCAN+U (U = 1 eV on V)", "starting_structure": "a calculated one from the Alexandria database"}, "values": {"infrared_active_lines": 24, "strongest_line_cm-1": 583, "its_intensity_km_per_mol": 2751, "total_intensity_km_per_mol": 13256, "highest_polar_longitudinal_frequency_cm-1": 910, "lines": [{"frequency_cm-1": 176, "symmetry": "A", "relative_intensity": 0, "raman_active": true, "kinetic_energy": "V 47%, O 34%, Nb 19%"}, {"frequency_cm-1": 184, "symmetry": "A", "relative_intensity": 0, "raman_active": true, "kinetic_energy": "V 36%, O 35%, Nb 30%"}, {"frequency_cm-1": 200, "symmetry": "A", "relative_intensity": 6, "raman_active": true, "kinetic_energy": "V 43%, Nb 30%, O 28%"}, {"frequency_cm-1": 210, "symmetry": "A", "relative_intensity": 2, "raman_active": true, "kinetic_energy": "O 53%, V 41%"}, {"frequency_cm-1": 263, "symmetry": "A", "relative_intensity": 26, "raman_active": true, "kinetic_energy": "O 61%, Nb 31%"}, {"frequency_cm-1": 266, "symmetry": "A", "relative_intensity": 6, "raman_active": true, "kinetic_energy": "O 50%, V 33%, Nb 17%"}, {"frequency_cm-1": 287, "symmetry": "A", "relative_intensity": 0, "raman_active": true, "kinetic_energy": "O 62%, V 36%"}, {"frequency_cm-1": 306, "symmetry": "A", "relative_intensity": 9, "raman_active": true, "kinetic_energy": "O 86%"}, {"frequency_cm-1": 324, "symmetry": "A", "relative_intensity": 21, "raman_active": true, "kinetic_energy": "O 76%"}, {"frequency_cm-1": 334, "symmetry": "A", "relative_intensity": 28, "raman_active": true, "kinetic_energy": "O 81%"}, {"frequency_cm-1": 355, "symmetry": "A", "relative_intensity": 22, "raman_active": true, "kinetic_energy": "O 76%, V 19%"}, {"frequency_cm-1": 378, "symmetry": "A", "relative_intensity": 16, "raman_active": true, "kinetic_energy": "O 81%"}, {"frequency_cm-1": 393, "symmetry": "A", "relative_intensity": 24, "raman_active": true, "kinetic_energy": "O 50%, V 46%"}, {"frequency_cm-1": 406, "symmetry": "A", "relative_intensity": 22, "raman_active": true, "kinetic_energy": "O 56%, V 43%"}, {"frequency_cm-1": 420, "symmetry": "A", "relative_intensity": 19, "raman_active": true, "kinetic_energy": "V 46%, O 41%"}, {"frequency_cm-1": 457, "symmetry": "A", "relative_intensity": 18, "raman_active": true, "kinetic_energy": "O 90%", "motion": "stretches V–O"}, {"frequency_cm-1": 502, "symmetry": "A", "relative_intensity": 22, "raman_active": true, "kinetic_energy": "O 94%", "motion": "stretches V–O"}, {"frequency_cm-1": 510, "symmetry": "A", "relative_intensity": 22, "raman_active": true, "kinetic_energy": "O 93%"}, {"frequency_cm-1": 568, "symmetry": "A", "relative_intensity": 42, "raman_active": true, "kinetic_energy": "O 97%", "motion": "stretches V–O"}, {"frequency_cm-1": 583, "symmetry": "A", "relative_intensity": 100, "raman_active": true, "kinetic_energy": "O 83%", "motion": "stretches V–O"}, {"frequency_cm-1": 641, "symmetry": "A", "relative_intensity": 2, "raman_active": true, "kinetic_energy": "O 91%", "motion": "stretches V–O and Nb–O"}, {"frequency_cm-1": 660, "symmetry": "A", "relative_intensity": 24, "raman_active": true, "kinetic_energy": "O 93%", "motion": "stretches V–O and Nb–O"}, {"frequency_cm-1": 703, "symmetry": "A", "relative_intensity": 21, "raman_active": true, "kinetic_energy": "O 93%", "motion": "stretches V–O"}, {"frequency_cm-1": 810, "symmetry": "A", "relative_intensity": 28, "raman_active": true, "kinetic_energy": "O 96%", "motion": "stretches Nb–O and V–O"}]}, "ground_state": {"method": "r²SCAN+U", "program": "dft", "energy_above_hull_meV_per_atom": 69, "magnetic_order": "antiferromagnetic"}, "notes_on_the_results": {"notes": ["The Born charges, as means over directions and each element's atoms, are 6.30 for Nb, 4.44 for V and −2.53 for O. A line's dipole needn't follow from the mean Born charges, since their principal values run from 4.82 to 7.77 for Nb, from 2.96 to 6.45 for V and from −5.04 to −0.98 for O."]}, "run_times": {"this_property": ["r²SCAN+U finite-difference Γ-point phonons with their ground state (18 atoms, 120 k-points, spin-polarised): 76 min on 16 vCPUs (AMD EPYC).", "r²SCAN+U single point with Berry-phase polarisation, 55 runs (18 atoms, 252 k-points, spin-polarised): 2.0 to 5.6 min each on 16 vCPUs (AMD EPYC), summing to 3.2 h.", "HSE06 single point (18 atoms, 45 k-points, spin-polarised): 7.5 min on 16 vCPUs (AMD EPYC).", "HSE06 DFPT permittivity and Born charges with their ground state (18 atoms, 45 k-points, 96-point k-mesh for the field's response in a reduced basis, 12-point k-mesh for the exact exchange in that response, spin-polarised): 97 min on 32 vCPUs (AMD EPYC).", "Together these used 124 vCPU-hours."]}}